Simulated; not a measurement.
{"property": "binding energies and charge levels of a defect pair", "host": "bixbyite In₂O₃", "formula": "In2O3", "space_group": "Ia-3", "defect": "Ga on a site of In next to Mo on a site of In", "symbol": "Ga_In–Mo_In", "method": "The defects' values and the gaps are calculated by DFT, and not measured. The main ones are the hybrid HSE06's, with PBE0's and r²SCAN's beside them where those were obtained. The program is the DFT code, a plane-wave PAW code, at 420 eV, with one mean-value k-point in each supercell. In every functional the cell is held at r²SCAN's lattice, and the host's sites and the distances between them are r²SCAN's. At each charge r²SCAN relaxed many starts in the small cell (sites, bonds made or broken, spins and random moves), and the best of those in the main cell. HSE06 then relaxed the best few at the charges that might be stable, with further starts where a carrier might settle on one atom. PBE0, whose gap is wider, relaxed HSE06's lowest states again. Charged cells have Kumagai and Oba's correction (Phys. Rev. B 89, 195205), by our own code, with the static permittivity. Band edges are the perfect crystal's in the same functional, a hybrid's from a coarse mesh plus r²SCAN's change to a fine one, and they aren't shifted to the measured gap. As a check of the size, r²SCAN's lowest structures were relaxed again in the large cell. There is no spin–orbit coupling, dispersion term or vibrational energy. Each run's spin is collinear and fixed. Open shells with no net spin were tried only on dangling bonds in a covalent crystal, or where some moments had turned over by themselves. Holes on separate anions were mostly tried only with parallel spins, so their net spin is undecided.", "known_error": "Against 60 measured levels of pairs, most of them in Si and none a deep one in an oxide, this method's HSE06 missed by 0.09 eV on average and by at most 0.42, so close levels or spins may be in the wrong order, and 14 of the 60 came out metastable or at or beyond a band's edge. Against 18 measured binding energies HSE06 missed by 0.21 eV on average and by at most 0.74, nearly always binding too strongly. Other functionals' values weren't checked against measurements. Levels in wide-gap oxides and nitrides are probably less sure, since they move with the share of exact exchange. The large cell moved about 95% of r²SCAN's levels and bindings by 0.09 eV or less, though it tends to move a layered host's further. Searching 61 defects again, with three times the random moves, found a lower state in HSE06 for 5 of them, by 0.2 to 0.5 eV, and at 7 of 183 stable charges.", "definitions": "The two parts are nearest neighbours of their kinds of site, and an interstitial lies beside its partner or on an atom beside it. A binding energy is the separate parts' energy less the pair's, so it's positive where they attract. At a fixed charge the parts share it in the cheapest way that their counted states allow, which may leave a hole (h⁺) or an electron (e⁻) to the crystal. At a given Fermi level each has its own stable charge, and electrons come and go at that level. A neutral defect is the lowest of its neutral state and its charged ones with their carriers given to the crystal, at the band's edge or self-trapped. Each charge has the lowest sites, shape and spin that were found for it, so a level may join states on unlike sites. Levels are thermodynamic. Stable charges, structures and unlabelled values are HSE06's. A level at or just beyond an edge is of a localised state, and may lie inside the real gap, above all where HSE06's is too narrow. Another functional's values are for the same charges, from its own valence band, and may lie outside its own gap. They're left out where no such state was obtained in it, or its lowest isn't counted. A state isn't counted if a carrier has over 30% of its weight spread on the far half of the atoms, so shallow, hydrogen-like levels are missing, and such a donor or acceptor shows as charged across the gap. Nor is one in which the host breaks down at an extreme charge, by joining its anions with more holes than the parts bring or by further atoms leaving their sites, though most that have a milder charge's shape do count, as do most pairs with v_O at +2. Such states weren't searched in full. A state's energy is its cell's less the perfect cell's, with its electrons exchanged at the valence band's top and no reservoir for its atoms. Its nearest atoms are in Å from its middle. An atom's moment is the spin in its share of the cell, which can be a neighbour's dangling bond's. A small v is a vacancy.", "band_gap_eV": {"HSE06": 2.6, "PBE0": 3.3, "r2SCAN": 1.66}, "binding_energies": {"at_fixed_charge": [{"reaction": "Ga_In(0) + Mo_In(+3) → Ga_In–Mo_In(+3)", "binding_eV": {"HSE06": 0.21, "PBE0": 0.21, "r2SCAN": 0.2, "r2SCAN_in_the_large_cell": 0.18}}, {"reaction": "Ga_In(0) + Mo_In(+2) → Ga_In–Mo_In(+2)", "binding_eV": {"HSE06": 0.15, "PBE0": 0.16, "r2SCAN": 0.14, "r2SCAN_in_the_large_cell": 0.15}}, {"reaction": "Ga_In(0) + Mo_In(+1) → Ga_In–Mo_In(+1)", "binding_eV": {"HSE06": 0.01, "PBE0": 0.01, "r2SCAN": 0.0, "r2SCAN_in_the_large_cell": 0.0}}], "by_fermi_level_in_HSE06": [{"fermi_level": "the host's own trapped hole's", "reaction": "Ga_In(+1) + Mo_In(+3) + e⁻ → Ga_In–Mo_In(+3)", "binding_eV": {"HSE06": 0.08}}, {"fermi_level": "mid-gap", "reaction": "Ga_In(0) + Mo_In(+3) → Ga_In–Mo_In(+3)", "binding_eV": {"HSE06": 0.21}}, {"fermi_level": "the conduction band's bottom", "reaction": "Ga_In(0) + Mo_In(+1) → Ga_In–Mo_In(+1)", "binding_eV": {"HSE06": 0.01}}], "between_neutral_defects_in_HSE06": {"binding_eV": {"HSE06": 0.01}, "with_their_carriers_in_the_crystal": ["Ga_In–Mo_In(+1)", "Mo_In(+1)"]}, "further_apart_in_r2SCAN": {"charge": 3, "about": "Some pairings beyond nearest neighbours, on the nearest pair's kinds of site, each relaxed once at its spin, with no search. A negative energy means that it's bound more strongly.", "pairings": [{"sites_apart_Å": 5.08, "energy_above_the_nearest_pair_eV": {"r2SCAN": 0.32}}, {"sites_apart_Å": 5.08, "energy_above_the_nearest_pair_eV": {"r2SCAN": 0.42}}, {"sites_apart_Å": 5.13, "energy_above_the_nearest_pair_eV": {"r2SCAN": 0.32}}, {"sites_apart_Å": 5.13, "energy_above_the_nearest_pair_eV": {"r2SCAN": 0.34}}]}}, "stable_charges_in_HSE06": [3, 2, 1], "charge_transition_levels": [{"transition": "(+3/+2)", "above_valence_band_eV": {"HSE06": 1.67, "PBE0": 2.04, "r2SCAN": 1.12, "r2SCAN_in_the_large_cell": 1.12}, "below_conduction_band_in_HSE06_eV": 0.93}, {"transition": "(+2/+1)", "above_valence_band_eV": {"HSE06": 2.46, "PBE0": 2.83, "r2SCAN": 1.85, "r2SCAN_in_the_large_cell": 1.86}, "below_conduction_band_in_HSE06_eV": 0.15}], "parts_alone": {"Ga_In": {"stable_charges_in_HSE06": [1, 0], "charge_transition_levels": [{"transition": "(+1/0)", "above_valence_band_eV": {"HSE06": 0.24, "PBE0": 0.62}, "below_conduction_band_in_HSE06_eV": 2.36}]}, "Mo_In": {"stable_charges_in_HSE06": [3, 2, 1], "charge_transition_levels": [{"transition": "(+3/+2)", "above_valence_band_eV": {"HSE06": 1.62, "PBE0": 1.98, "r2SCAN": 1.06, "r2SCAN_in_the_large_cell": 1.08}, "below_conduction_band_in_HSE06_eV": 0.99}, {"transition": "(+2/+1)", "above_valence_band_eV": {"HSE06": 2.31, "PBE0": 2.69, "r2SCAN": 1.7, "r2SCAN_in_the_large_cell": 1.71}, "below_conduction_band_in_HSE06_eV": 0.29}]}}, "states": [{"method": "HSE06", "charge": 3, "stable_for_fermi_levels_eV": [0.0, 1.67], "net_spin_μB": 0, "structure": "One Ga lies on a 6-fold site of In, with 5 O at 1.93 to 2.06 Å. One Mo lies on a 6-fold site of In, with 6 O at 1.79 to 2.18 Å. Those two atoms are 4.08 Å apart.", "energy_eV": {"HSE06": 2454.745}, "of_which_Kumagai_Oba_correction_eV": 1.072, "nearest_atoms": ["Ga 0.13 -1.50 1.38", "Mo -0.13 1.50 -1.38", "O 0.87 0.21 -0.64", "O -1.44 2.10 -0.23", "O -1.11 0.18 -2.21", "O 1.17 2.17 -2.51", "O 0.89 -2.66 2.73", "O -1.27 -0.47 2.29", "O -1.25 -2.22 0.17", "O 1.33 -0.05 2.15", "O 1.37 -2.53 0.10", "O -1.30 2.73 -2.74", "O 1.01 2.73 0.02"], "next_state_found": {"method": "HSE06", "higher_by_eV": {"HSE06": 0.03}, "net_spin_μB": 0, "structure": "One Ga lies on a 6-fold site of In, with 5 O at 1.90 to 2.06 Å. One Mo lies on a 6-fold site of In, with 6 O at 1.79 to 2.22 Å. Those two atoms are 3.57 Å apart."}}, {"method": "HSE06", "charge": 2, "stable_for_fermi_levels_eV": [1.67, 2.46], "net_spin_μB": 1, "structure": "One Ga lies on a 6-fold site of In, with 5 O at 1.90 to 2.10 Å. One Mo lies on a 6-fold site of In, with 6 O at 1.81 to 2.21 Å. Those two atoms are 3.51 Å apart. Its largest moments, in μB, are 0.81 on Mo.", "energy_eV": {"HSE06": 2456.416}, "of_which_Kumagai_Oba_correction_eV": 0.458, "nearest_atoms": ["Ga -0.10 -1.18 1.30", "Mo 0.10 1.18 -1.30", "O -1.31 0.70 -0.26", "O 1.30 -2.00 2.28", "O 1.49 0.56 -2.45", "O 1.17 2.52 -0.41", "O -0.88 2.57 -2.26", "O -0.89 0.20 2.50", "O -0.89 -2.22 -0.21", "O 1.15 -0.13 0.13", "O -1.37 -2.45 2.39", "O -1.03 -0.08 -2.70"], "next_state_found": {"method": "HSE06", "higher_by_eV": {"HSE06": 0.07}, "net_spin_μB": 1, "structure": "One Ga lies on a 6-fold site of In, with 5 O at 1.94 to 2.06 Å. One Mo lies on a 6-fold site of In, with 6 O at 1.87 to 2.19 Å. Those two atoms are 4.08 Å apart. Its largest moments, in μB, are 0.79 on Mo."}}, {"method": "HSE06", "charge": 1, "stable_for_fermi_levels_eV": [2.46, 2.6], "net_spin_μB": 2, "structure": "One Mo lies on a 6-fold site of In, with 6 O at 2.00 to 2.17 Å. One Ga lies on a 6-fold site of In, with 6 O at 2.00 to 2.24 Å. Those two atoms are 3.35 Å apart. Its largest moments, in μB, are 1.60 on Mo.", "energy_eV": {"HSE06": 2458.872}, "of_which_Kumagai_Oba_correction_eV": 0.091, "nearest_atoms": ["Mo 1.11 0.04 -1.25", "Ga -1.11 -0.04 1.25", "O 0.40 1.22 0.20", "O -2.41 -1.29 2.12", "O 2.56 -0.91 -0.23", "O 0.45 -1.21 -2.69", "O 2.57 0.93 -2.33", "O -2.32 0.88 -0.08", "O 0.21 -0.85 2.56", "O -0.17 -1.26 -0.08", "O -1.91 1.33 2.53", "O -0.08 1.38 -2.43"], "next_state_found": {"method": "HSE06", "higher_by_eV": {"HSE06": 0.12}, "net_spin_μB": 2, "structure": "One Ga lies 0.35 Å from a 6-fold site of In, with 4 O at 1.89 to 1.97 Å. One Mo lies on a 6-fold site of In, with 6 O at 1.93 to 2.11 Å. Those two atoms are 3.66 Å apart. Its largest moments, in μB, are 1.62 on Mo."}}], "search": {"charges_tried": [-1, 0, 1, 2, 3, 4], "r2SCAN_relaxations_in_the_small_cell": 369, "r2SCAN_relaxations_in_the_main_cell": 22, "HSE06_relaxations": 9}, "host_crystal": {"lattice": "relaxed in r²SCAN", "primitive_cell_Å": ["5.0785 5.0785 5.0785", "5.0785 -5.0785 -5.0785", "-5.0785 5.0785 -5.0785"], "atoms_Å": ["In 0.0000 0.0000 0.0000", "In 0.0000 5.0785 0.0000", "In 0.0000 0.0000 -5.0785", "In 5.0785 0.0000 0.0000", "In -2.1945 5.0785 -2.5393", "In 7.2731 0.0000 -2.5393", "In 2.1945 0.0000 -2.5393", "In 2.8840 5.0785 -2.5393", "In 2.5393 2.8840 0.0000", "In 2.5393 2.1945 -5.0785", "In 7.6178 2.1945 0.0000", "In -2.5393 2.8840 -5.0785", "In 0.0000 2.5393 -7.2731", "In 5.0785 2.5393 2.1945", "In 5.0785 2.5393 -2.8840", "In 0.0000 2.5393 -2.1945", "O 0.9685 1.4232 -3.7361", "O 4.1100 3.6553 -1.3424", "O -0.9685 3.6553 -3.7361", "O 6.0471 1.4232 -1.3424", "O 0.9685 8.7339 -1.3424", "O 4.1100 -3.6553 -3.7361", "O -0.9685 6.5017 -1.3424", "O 6.0471 -1.4232 -3.7361", "O 1.3424 6.0471 -3.6553", "O 3.7361 -0.9685 -1.4232", "O 1.3424 4.1100 -1.4232", "O 3.7361 0.9685 -3.6553", "O 3.7361 6.0471 3.6553", "O 1.3424 -0.9685 -8.7339", "O 3.7361 4.1100 1.4232", "O 1.3424 0.9685 -6.5017", "O 1.4232 6.4210 0.9685", "O 3.6553 -1.3424 -6.0471", "O 3.6553 6.4210 -0.9685", "O 1.4232 -1.3424 -4.1100", "O 3.6553 3.7361 -4.1100", "O 1.4232 1.3424 -0.9685", "O 1.4232 3.7361 -6.0471", "O 3.6553 1.3424 0.9685"], "static_permittivity_in_r2SCAN_xx_yy_zz": [10.5, 10.5, 10.5], "supercells": {"small": {"atoms": 80, "nearest_image_Å": 10.2}, "main": {"atoms": 160, "nearest_image_Å": 14.4, "matrix": [[-1, 1, 0], [-1, -1, -2], [-1, -2, -1]], "k_point": [-0.02, 0.52, -0.25]}, "large": {"atoms": 320, "nearest_image_Å": 17.6}}}, "notes_on_the_results": {"notes_with_values_in_HSE06_unless_they_name_another_method": ["In HSE06 the host traps a hole by itself, 0.11 eV from the band's edge, so a further one that a defect holds no more than 0.05 eV deeper isn't counted."]}, "run_times": ["search of many r²SCAN relaxations, four at a time, in the small cell, 10 runs (80 atoms): 680 to 2,379 s each on 16 vCPUs (AMD EPYC, Intel Xeon).", "r²SCAN relaxation, in the main cell, 27 runs: 64 to 235 s each on 8 vCPUs (AMD EPYC, Intel Xeon).", "HSE06 band edges, in the primitive cell (40 atoms): 15 s on 32 vCPUs (AMD EPYC).", "r²SCAN band edges, in the primitive cell, 2 runs (40 atoms): 7 to 12 s each on 32 vCPUs (AMD EPYC).", "HSE06 relaxation, in the main cell, 10 runs: 6 to 19 s each on one H100.", "r²SCAN relaxation, in the large cell: 54 s on 32 vCPUs (AMD EPYC).", "r²SCAN relaxation, in the large cell, 3 runs: 8 to 12 s each on one H100.", "PBE0 relaxation, in the main cell, 4 runs: 7 to 12 s each on one H100.", "PBE0 band edges, in the primitive cell (40 atoms): 12 s on 32 vCPUs (AMD EPYC)."]}